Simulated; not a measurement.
{"formula": "BiGaSnO5", "space_group": "C2/c", "property": "electronic permittivity and Born charges", "method": {"name": "HSE06 perturbation theory, with the ions held, on the structure from r²SCAN", "program": "dft", "known_error": "In our tests of HSE06 on 19 crystals without moments, the electronic permittivity was typically 2% from the measured one, and at worst 35% too low."}, "notes": ["The indices and the reflectance, at normal incidence, hold well below the gap and above the vibrations, and the polarisability is by Clausius and Mossotti's relation. A single permittivity is a mean over directions, and the single index and the reflectance follow from the mean electronic permittivity. The principal indices are listed lowest first, and the birefringence is their spread.", "Tensors have x along a and y in the plane of a and b, and a Born tensor is that of the atom at its site's listed position, with a row for each direction of the field. An element's sites are numbered in the structure's order.", "The values leave out spin–orbit coupling.", "The remaining notes are on the crystal's structure and ground state.", "With spin–orbit coupling a gap in r²SCAN is usually too narrow, so it needn't be nearer the real one than the gap without."], "caution": "Some of these results are doubtful; see the notes after them.", "structure": {"cell": {"a": 6.805, "b": 9.292, "c": 7.356, "beta": 113.64}, "sites": [["Bi", "4e", 0, 0.3271, 0.25], ["Ga", "4e", 0, 0.6787, 0.25], ["Sn", "4a", 0, 0, 0], ["O", "4e", 0, 0.086, 0.25], ["O", "8f", 0.111, 0.2085, 0.6067], ["O", "8f", 0.1865, 0.4462, 0.9302]], "relaxed_in": "r²SCAN", "starting_structure": "a calculated one from the Alexandria database"}, "values": {"electronic_permittivity": 4.5, "refractive_index": 2.12, "principal_refractive_indices": [2.043, 2.153, 2.164], "birefringence": 0.12, "reflectance_below_the_gap": 0.129, "electronic_polarisability_Å3_per_formula_unit": 13.7, "electronic_permittivity_tensor": [[4.36, 0, 0.23], [0, 4.68, 0], [0.23, 0, 4.45]], "born_charges_e": [{"site": "Bi", "mean": 4.84, "tensor": [[4.27, 0, 1.22], [0, 5.63, 0], [1.23, 0, 4.62]]}, {"site": "Ga", "mean": 2.94, "tensor": [[2.89, 0, -0.36], [0, 3.24, 0], [-0.47, 0, 2.68]]}, {"site": "Sn", "mean": 4.28, "tensor": [[4.54, -0.55, 0.17], [-0.73, 4.26, 0.59], [0.29, 0.44, 4.03]]}, {"site": "O1", "mean": -2.36, "tensor": [[-1.53, 0, 0.41], [0, -3.17, 0], [0.44, 0, -2.38]]}, {"site": "O2", "mean": -2.52, "tensor": [[-2.67, 0.31, -0.24], [0.24, -2.37, -0.07], [-0.28, 0.05, -2.52]]}, {"site": "O3", "mean": -2.32, "tensor": [[-2.41, -0.12, -0.48], [-0.08, -2.6, 0.19], [-0.47, 0.2, -1.95]]}]}, "ground_state": {"method": "r²SCAN", "program": "dft", "energy_above_hull_meV_per_atom": 61, "magnetic_order": "none"}, "notes_on_the_results": {"notes": ["The structure's stability wasn't tested in HSE06. In r²SCAN a vibration at Γ is imaginary, at 97i cm⁻¹.", "The remaining notes are on the crystal's structure and ground state.", "Without spin–orbit coupling, a wide gap in r²SCAN of an oxide of Bi is typically within about 10% of the measured edge of absorption."]}, "run_times": {"this_property": ["HSE06 single point (16 atoms, 3×3×3 k-mesh): 20 s on 16 vCPUs (Intel Xeon).", "HSE06 DFPT permittivity and Born charges with their ground state (16 atoms, 3×3×3 k-mesh, further k-points of its own for the field's response): 2.0 min on 16 vCPUs (Intel Xeon).", "Together these used 38 vCPU-minutes."]}}